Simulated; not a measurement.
{"formula": "Sr2SmSbO6", "space_group": "P2_1/c", "property": "point defect", "of": {"defect": "La on Sr's site"}, "method": {"name": "r²SCAN supercell at one k-point, searched from several starting structures in PBEsol, corrected for its size, and set against HSE06's band edges", "program": "VASP 6.6.1, with our DFT code for the band edges and the permittivity, and pydefect 0.10.1 for the correction"}, "notes": ["Charges from +1 to −1 were calculated, in a supercell of 80 atoms whose images lie 11.7 Å apart. There, at one mean-value k-point, away from Γ, VASP relaxed eleven defect structures with PBEsol, and then, with r²SCAN, the best at each charge that the defect held. A relaxation stops, often at its first step in the second functional, once it is predicted to gain under 4 meV more in the first or 8 meV in the second, and that gain is counted. One that runs out of steps may have up to 50 meV left. The size correction (after Kumagai and Oba) uses a static permittivity of 15.8 to 18.6 by axis.", "Where La has a partly filled d or f shell, its levels are less sure, since r²SCAN misplaces such a shell.", "The remaining notes are on the crystal's structure and ground state.", "Sm is calculated as trivalent, with its 4f electrons held in the core, so their moment and levels are left out. Its PAW file is pslibrary's, regenerated with an added f projector that was set by agreement with VASP.", "Sm's empty 4f level may really lie below the conduction band, and narrow the gap.", "The gap in r²SCAN is usually too narrow, unless a real 4f level lies inside it.", "The ground state's values with spin–orbit coupling are our DFT code's without it, plus the changes that VASP finds in r²SCAN, since our DFT code can't add it with our PAW files that hold 4f electrons in the core."], "caution": "Some of these results are doubtful; see the notes after them.", "values": {"host_band_gap_eV": 5.63, "stable_charges": null, "transition_levels": [{"charges": "+1/0", "above_valence_band_eV": null, "below_conduction_band_eV": null}, {"charges": "0/-1", "above_valence_band_eV": null, "below_conduction_band_eV": null}], "formation_energy_with_fermi_level_at_valence_band_top_eV": {"+1": -2.99, "0": null, "-1": 6.58}, "formation_energy_with_fermi_level_in_mid_gap_eV": -0.17, "growth_for_these_energies": {"favours_the_defect": "most", "chemical_potentials_from_elements_at_0_K_eV": {"La": -4.94, "Sr": -3.37}, "in_equilibrium_with": ["elemental Sb", "solid La₂O₃ from the Materials Project", "solid Sm₂O₃ from the Materials Project", "solid La₃SbO₇ from the Materials Project"]}, "unpaired_electrons": {"+1": 0, "0": 1, "-1": 0}}, "structure": {"cell": {"a": 5.859, "b": 5.948, "c": 10.159, "beta": 124.89}, "sites": [["Sr", "4e", 0.2602, 0.0388, 0.7503], ["Sm", "2a", 0, 0, 0], ["Sb", "2d", 0.5, 0, 0.5], ["O", "4e", 0.1845, 0.0268, 0.2691], ["O", "4e", 0.2714, 0.6933, 0.0429], ["O", "4e", 0.3582, 0.2276, 0.0473]], "relaxed_in": "r²SCAN", "starting_structure": "a calculated one from the Materials Project"}, "ground_state": {"method": "r²SCAN", "program": "our DFT code", "energy_above_hull_meV_per_atom": 0, "magnetic_order_without_4f_moments": "none"}, "notes_on_the_results": {"notes": ["Aligned by the mean electrostatic potential, HSE06's valence-band top lies 0.80 eV below r²SCAN's, and its conduction-band bottom 0.21 eV above r²SCAN's, whose gap is 4.61 eV with the supercell's settings. These values leave out spin–orbit coupling, which hardly changes the ground state's gap. The 4f electrons of Sm are held in the core, so any band edge, level or trapping that they would bring is left out. Unless it is said below, a deep level stays put while those edges move, so its depth changes by that edge's shift.", "The charges' crossing (+1/−1) lies 4.78 eV above the valence-band top.", "At a charge of +1, it has 8 O at 2.43 to 2.90 Å, where Sr had 8 O at 2.53 to 2.97 Å. At a charge of −1, it has 8 O at 2.28 to 2.97 Å, where Sr had 8 O at 2.53 to 2.97 Å. At a charge of 0 the defect has the localised electron. 32% of its orbital is on one Sb, with 53% in all on six O nearby. The Sb's 6 bonds to O, of 1.99 to 2.01 Å, lengthen by between 0.09 and 0.16 Å.", "The following capture's numbers are only for information, and aren't settled, since the energy of one of its two charges isn't. At a charge of 0 the defect can capture a hole from the valence-band top, which frees 4.55 eV. The atoms then move, by 1.9 amu^½ Å in mass-weighted distance, and give 1.48 eV to phonons, so the emission peaks at 3.08 eV. Of that relaxation, 0.35 eV is the correction for the cell's size, mostly for the ions' polarisation beyond it. The motion and its forces are only those within the cell. By the forces that set off that motion, the phonons' mean energy is 72 meV, and so the Huang–Rhys factor is 21. That makes the band 0.77 eV wide at half its height in the cold, and 0.82 eV at 300 K. The two states' parabolas cross 1.6 eV up, which is the classical barrier to capture without light. Any error in HSE06's gap passes into these energies.", "At a charge of 0 the electron is loosely trapped. In our tests such ones came out up to 1.1 eV deeper than in HSE06, so that charge's energy and levels aren't settled.", "These numbers aren't settled, and are only for information. The charges that came out stable are +1, 0 and −1. With the Fermi level at the valence-band top, the formation energy came out at 1.57 eV at a charge of 0. A localised carrier's energy is from an orbital of the distorted cell without it, and moves with its band edge from r²SCAN to HSE06. Counted from the valence-band top, the runs put the level (+1/0) at 4.55 eV and the level (0/−1) at 5.01 eV.", "O₂ is taken as no richer than at 1000 K and 1 bar, and all else is at 0 K. With the Fermi level less than 2.99 eV above the valence-band top its energy is below zero, so it would form until it had pushed the Fermi level back.", "Only the nearest neighbours are listed, so longer bonds may be left out. HSE06 often makes so wide a gap too narrow, by a few tenths of an eV or, in the widest, by over 2 eV, so levels may lie further from one edge or both than is given, and one just inside the true gap may be missed. The edges' error also passes into the formation energies of charged states, and of those with a shallow or localised carrier.", "The remaining notes are on the crystal's structure and ground state.", "Learned potentials relaxed some other structures of this formula and put them higher, and DFT didn't calculate them, so one may still be lower."], "on_the_method": {"known_error": "Twenty donors' levels were 0.15 eV from measured ones on average, but the seven deeper than 0.1 eV were 0.4 off and the worst 1.4; formation energies were 0.5 eV off for Schottky and Frenkel pairs, nearly all in halides, and a like calculation of neutral oxygen vacancies was 0.8 eV off."}}, "run_times": {"this_property": ["Our DFT code, r²SCAN single point (20 atoms, 36 k-points): 9 s on 4 vCPUs (Intel Xeon).", "Our DFT code, HSE06 single point with band energies (20 atoms, 24 k-points, bands at 3 k-points): 2.2 min on 16 vCPUs (Intel Xeon).", "Our DFT code, r²SCAN single point with band energies (20 atoms, 64 k-points, bands at 4 k-points): 31 s on 4 vCPUs (Intel Xeon).", "Our DFT code, r²SCAN DFPT Γ-point phonons, permittivity and Born charges with their ground state (20 atoms, 36 k-points, 144-point k-mesh for the field's response in a reduced basis): 7.5 min on 16 vCPUs (AMD EPYC).", "pydefect, finite-size charge corrections, 16 runs: 2 to 3 s each on 4 vCPUs, summing to 38 s.", "Its runs, timed or not, include those on the perfect crystal, and any on an element, but not those behind its hull of competing phases."]}}